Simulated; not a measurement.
{"formula": "BaLa7Mg5Nb3O24", "space_group": "Cm", "property": "band gap", "method": {"name": "HSE06, without phonons or spin–orbit coupling, but for the values that name the coupling", "program": "dft"}, "notes": ["Whether the gap is direct is left open, since the calculated cell is nearly 4 copies of a smaller one, whose bands it folds together."], "values": {"band_gap_eV": 4.51, "gap_type": null, "least_direct_gap_eV": null, "band_gap_with_spin_orbit_eV": 4.5}, "structure": {"cell": {"a": 18.785, "b": 5.628, "c": 9.786, "beta": 100.27}, "sites": [["Ba", "2a", -0.0017, 0, 0.001], ["La", "2a", 0.1327, 0, 0.3804], ["La", "2a", 0.2544, 0, 0.7349], ["La", "2a", 0.3675, 0, 0.1502], ["La", "2a", 0.4925, 0, 0.5052], ["La", "2a", 0.6233, 0, 0.8862], ["La", "2a", 0.7579, 0, 0.2618], ["La", "2a", 0.8645, 0, 0.6155], ["Mg", "2a", 0.1868, 0, 0.0661], ["Mg", "2a", 0.3121, 0, 0.4425], ["Mg", "2a", 0.4365, 0, 0.8156], ["Mg", "2a", 0.6853, 0, 0.5644], ["Mg", "2a", 0.9385, 0, 0.3187], ["Nb", "2a", 0.0626, 0, 0.6883], ["Nb", "2a", 0.5618, 0, 0.1924], ["Nb", "2a", 0.8113, 0, 0.9421], ["O", "2a", 0.1451, 0, 0.8483], ["O", "2a", 0.2294, 0, 0.2721], ["O", "2a", 0.3956, 0, 0.6105], ["O", "2a", 0.4785, 0, 0.0343], ["O", "2a", 0.6458, 0, 0.3505], ["O", "2a", 0.727, 0, 0.7822], ["O", "2a", 0.8854, 0, 0.108], ["O", "2a", 0.9785, 0, 0.532], ["O", "4b", 0.015, 0.2529, 0.2897], ["O", "4b", 0.0162, 0.2571, 0.7782], ["O", "4b", 0.1109, 0.2433, 0.5895], ["O", "4b", 0.1143, 0.2627, 0.096], ["O", "4b", 0.2594, 0.2509, 0.5398], ["O", "4b", 0.2609, 0.2537, 0.0348], ["O", "4b", 0.3597, 0.2572, 0.8425], ["O", "4b", 0.3648, 0.25, 0.3454]], "relaxed_in": "r²SCAN", "starting_structure": "a calculated one from the Materials Project"}, "ground_state": {"method": "r²SCAN", "program": "dft", "energy_above_hull_meV_per_atom": 19, "band_gap_eV": 3.5, "magnetic_order": "none"}, "notes_on_the_results": {"notes": ["The gap with spin–orbit coupling is HSE06's, less the 0.01 eV that the coupling takes from the gap in r²SCAN on this structure.", "The remaining notes are on the crystal's structure and ground state.", "Another structure of this formula, one from the Materials Project in space group P1, lies 5 meV per atom below the crystal."], "on_the_method": {"known_error": "In our tests on 35 oxides of early transition metals to which it gave over 4 eV, HSE06's gap was always wider than the measured one, mostly an edge of absorption, by 1.0 eV on average."}}, "run_times": {"this_property": ["HSE06 single point with band energies (40 atoms, 12 k-points, bands at 3 k-points): 92 s on 16 vCPUs (Intel Xeon).", "r²SCAN+SOC single point with band energies (40 atoms, 16 k-points, with a search for the band edges over many further k-points): 7.0 min on 16 vCPUs (Intel Xeon).", "Together these used 2.3 vCPU-hours.", "Of these, the runs added for a study of the band edges with spin–orbit coupling (methods run: r²SCAN+SOC) used 1.9 vCPU-hours.", "A calculation may also rest on runs that weren't added for it."]}}